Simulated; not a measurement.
{"title": "On bare CuO(111), one Cu atom takes 1 Me₂amd", "sort": "removal by an acid", "process": "A model of a step in thermal atomic layer etching. Materials and reagents are varied systematically, so this pair needn't be a known or workable etch.", "surface": "bare CuO(111). The reacting atom is one of the top Cu atoms, chosen for its low coordination. It starts with 3 O as neighbours.", "notation": "Each energy is that of its equation's right side less the left, so it's negative where energy is released. What isn't in square brackets is a gas. Me₂amd is N,N'-dimethylacetamidinate.", "series": [{"series": "On oxides, a metal atom takes 1 Me₂amd", "what_changes": "the surface", "here": "bare CuO(111)"}, {"series": "On bare CuO(111), one Cu atom takes 1 of an anionic ligand", "what_changes": "the ligand", "here": "Me₂amd"}, {"series": "On bare CuO(111), one Cu atom takes one Me₂amd after another", "what_changes": "their number", "here": 1}], "method": {"slab": "The slab was cut from the crystal, at r²SCAN+rVV10's lattice, as a stoichiometric and nonpolar one whose ending the learned potential PET-MAD chose. Both its sides were relaxed in r²SCAN+rVV10 before its lowest atoms were held. Its ions start in high spin, in an antiferromagnetic order. The searches for lower electronic states keep that order, and no Hubbard U is used. For this record DFT relaxed all but the 32 held atoms of the slab's 128 (Cu₆₄O₆₄), in a periodic cell of 11.49 by 12.90 Å at 111° (1.39 nm²) that is 27.5 Å high.", "dft": "Plane-wave PAW DFT in our DFT code, with a cutoff of 570 eV (around which the plane waves fade out), a 2×2 mesh of k-points shifted from Γ by 0.5 and 0.5 of a step, Gaussian smearing of 0.02 eV and a dipole correction. Each gas is one molecule in a box, at the same cutoff. Structures were converged on r²SCAN+rVV10's own forces, to 0.03 eV/Å unless a doubt says otherwise, by our optimiser, in which a learned potential only chooses the next point. Each energy is then a single point with a search for lower electronic states, magnetic ones included. The values in HSE06-D3(BJ), rev-vdW-DF2 and RPBE are such single points on r²SCAN+rVV10's structures, and not those methods' own minima or saddles. RPBE has no dispersion term, so can put a state that dispersion binds, as it does a large adsorbed molecule, far too high.", "search": "Each changed surface was searched with the potential PET-MAD-S 1.6, learned from r²SCAN without spin, with D3(BJ) added, in 432 relaxations from random starts, short hot dynamics, ligands placed anew, hops of anions and hops of protons. The lowest forms were then annealed and ranked again by a second learned potential, for further starts. Only forms in which every ligand is whole and bonded to the reacting atom, and no other metal atom has moved by over 1.6 Å, were counted. Those counts include a deeper search, from new starts and with more moves of anions, for the surface with 1 Me₂amd on its Cu atom and 1 H on its O atoms. Molecules' shapes and spins were searched with the learned potential OrbMol-v2. DFT relaxed the lowest one or few of each, and its own lowest is given. A lower form may exist."}, "known_errors": ["This sort missed our check against whether acetylacetone etches oxide powders continuously, a little or not at all, which tests only an order. Over 9 cases, the energy of an atom's whole removal from one flat face in r²SCAN+rVV10 put 7 of 20 like pairs (35%) in the measured order, where the mark was 75% and chance gives 50%. So these energies alone don't tell which oxides an acid etches. No other acid was tested. Split afterwards, 4 of 6 pairs of one valence were right, but only 3 of the other 14. The likely reason is that these energies lack the entropy of the gas that is used up, and so favour a metal that takes more ligands.", "A search with twice the effort and another seed led DFT to a form of one of the changed surfaces over 0.1 eV lower in 11 of 46 repeated cases (by up to 1.33 eV). Those repeats were made without any deeper search. On halides, slabs with 1.5 to 2.1 times the atoms changed 12 cases' energies by 0.076 eV on average (2.1% of their mean size), and by at most 0.22. VASP, on the same structures and where it found the same total moments, changed 26 cases' energies by 0.035 eV on average (1.3% of their mean size), and by at most 0.18. A finer k-mesh changed 24 cases' energies by 0.007 eV on average (0.2% of their mean size), and by at most 0.08.", "With two or more ligands on the atom, one search alone can miss a far lower form. ", "Molecules and crystals passed our check of the changes between like cases, against measured or tabulated enthalpies, which include the vibrations that these energies lack. r²SCAN+rVV10's mean errors, with their shares of the enthalpies' mean size, were 0.17 eV (5%) for 19 sublimations of halides, 0.10 eV (9%) for 13 gaseous dimers and adducts, 0.31 eV (33%) for 9 gas reactions that each exchange two to four F for Cl (half of it from InF₃ alone) and 0.33 eV (35%) for 4 reactions that form gaseous acetylacetonates. In the first two groups its values mostly lie above the enthalpies. On r²SCAN+rVV10's structures the four shares were 4, 8, 50 and 52% in HSE06-D3(BJ); 11, 10, 39 and 46% in rev-vdW-DF2; 43, 42, 41 and 53% in RPBE; 4, 5, 35 and 24% in ωB97M-V.", "Energies are electronic ones, extrapolated to no smearing, with no zero-point, thermal or entropy terms and no spin–orbit coupling. They hold for this slab and coverage, and the slab's size wasn't varied for this case.", "These are differences between minima. No barrier was calculated, nor any decomposition of the ligands, and each gas is the one written molecule, though some would condense or form larger ones."], "doubts": ["r²SCAN+rVV10 makes CuO's cell 10% shorter along a and 14% longer along b than measured (Crystallography Open Database, 7212242), and the slab has that lattice."], "values": [{"quantity": "energy to take up the last ligand from its acid", "definition": "[the starting surface] + H(Me₂amd) → [the surface with 1 Me₂amd on its Cu atom and 1 H on its O atoms]", "eV": {"r²SCAN+rVV10": -2.39, "HSE06-D3(BJ)": -2.37, "rev-vdW-DF2": -1.77, "RPBE": -0.57}, "agreement": "The 3 methods with dispersion agree on the sign, and span 0.62 eV, or 26% of r²SCAN+rVV10's value. RPBE, without dispersion, has the same sign as r²SCAN+rVV10."}], "notes": ["In RPBE and rev-vdW-DF2 a slab has next to no gap where r²SCAN+rVV10 gives it one, so those values are less sure.", "rev-vdW-DF2's values are less sure, since the program warned of the starting surface and the surface with 1 Me₂amd on its Cu atom and 1 H on its O atoms (changed order, unconfirmed state, lower energy magnetic state, unfinished search).", "In rev-vdW-DF2 the atoms' moments differ much from r²SCAN+rVV10's in the starting surface and the surface with 1 Me₂amd on its Cu atom and 1 H on its O atoms.", "RPBE's values are less sure, since the program warned of the starting surface and the surface with 1 Me₂amd on its Cu atom and 1 H on its O atoms (changed order, lower energy magnetic state, unconfirmed state).", "In RPBE the atoms' moments differ much from r²SCAN+rVV10's in the starting surface and the surface with 1 Me₂amd on its Cu atom and 1 H on its O atoms."], "states": {"about": "All of these are r²SCAN+rVV10's, unless a key names another method. An atom's number is its place in the cell, and a bonded neighbour is any atom within about 1.3 times the sum of the covalent radii. Atoms' moments are Hirshfeld's. A slab's gap and edges are those of the whole thin slab at its k-points, surface states and underside included, so they aren't the material's own. Those points omit Γ, so they can overstate even the slab's gap, and serve only to compare states. The dipole is the whole cell's, and is positive where its positive end is on top. Numbers differ from state to state. Positions are those of the reacting atom, its ligands and their bonded neighbours, or of the atoms around a vacancy, with the vacuum along +z.", "each": [{"state": "the starting surface", "formula": "Cu₆₄O₆₄", "bonded_neighbours_Å": {"Cu60": "O120 1.81, O112 1.90, O100 1.93"}, "bonds_that_tie_it_to_the_surface_Å": {"Cu60": [1.81, 1.9, 1.93]}, "bader_charges_e": {"Cu60": 0.99}, "moments_muB": {"cell": 0.0, "Cu60": 0.51, "sizes on the other Cu": "0.51 to 0.57"}, "gap_eV": {"r²SCAN+rVV10": 0.4, "HSE06-D3(BJ)": 2.13}, "band_edges_from_the_vacuum_eV": {"r²SCAN+rVV10": {"highest_filled": -5.41, "lowest_empty": -5.01}, "HSE06-D3(BJ)": {"highest_filled": -6.24, "lowest_empty": -4.11}}, "dipole_e_Å": 0.0, "positions_Å": "Cu60 -0.82 9.62 13.59; O100 -0.86 9.41 11.67; O112 -0.52 11.47 13.26; O120 -1.07 7.91 14.11"}, {"state": "the surface with 1 Me₂amd on its Cu atom and 1 H on its O atoms", "formula": "Cu₆₄C₄H₁₀N₂O₆₄", "other_starts_relaxed_by_dft_lie_higher_by_eV": [0.35], "bonded_neighbours_Å": {"Cu60": "O120 1.92, O100 1.95, O112 1.99, N129 1.93, Cu62 2.69", "H144": "O119 0.97"}, "bonds_that_tie_it_to_the_surface_Å": {"Cu60": [1.92, 1.95, 1.99]}, "ligands'_bonds_to_metal_atoms_Å": ["Me₂amd: N129–Cu60 1.93, N133–Cu62 1.94"], "rise_from_its_starting_place_Å": 0.12, "bader_charges_e": {"Cu60": 1.08, "N129": -1.25, "N133": -1.24, "sum over the ligands": -0.44}, "moments_muB": {"cell": 0.0, "Cu60": 0.52, "sizes on the other Cu": "0.50 to 0.57"}, "gap_eV": {"r²SCAN+rVV10": 0.35, "HSE06-D3(BJ)": 1.94}, "band_edges_from_the_vacuum_eV": {"r²SCAN+rVV10": {"highest_filled": -4.51, "lowest_empty": -4.16}, "HSE06-D3(BJ)": {"highest_filled": -5.37, "lowest_empty": -3.42}}, "dipole_e_Å": 0.69, "positions_Å": "Cu60 -0.70 9.68 13.71; Cu62 1.99 9.80 13.74; O100 -0.82 9.43 11.79; O112 -0.40 11.58 13.18; O119 1.76 7.86 14.23; O120 -1.08 7.83 14.02; N129 -0.53 10.09 15.59; C130 -1.79 10.07 16.30; C131 0.58 10.51 16.18; C132 0.53 11.19 17.52; N133 1.77 10.33 15.59; C134 2.96 10.89 16.21; H135 -2.43 9.31 15.82; H136 -1.69 9.77 17.34; H137 -2.32 11.03 16.25; H138 0.93 10.55 18.31; H139 1.14 12.10 17.49; H140 -0.48 11.48 17.79; H141 3.05 10.63 17.27; H142 3.84 10.48 15.71; H143 3.01 11.99 16.12; H144 1.71 8.00 15.19"}, {"state": "H(Me₂amd)", "formula": "C₄H₁₀N₂", "other_starts_relaxed_by_dft_lie_higher_by_eV": [0.05], "bonded_neighbours_Å": {"H1": "N2 1.00"}, "bader_charges_e": {"H1": 0.39, "N6": -1.24}}]}, "run_times": ["r²SCAN+rVV10 relaxation in our DFT code, with the learned potential PET-MAD choosing the steps, 3 runs (128 to 144 atoms): 198 to 1,119 s each on 32 vCPUs (AMD EPYC, Intel Xeon).", "r²SCAN+rVV10 single point in our DFT code, with a search for lower electronic states, 3 runs (128 to 144 atoms): 433 to 659 s each on 32 vCPUs (AMD EPYC, Intel Xeon 6975P-C).", "search for low forms with the learned potential PET-MAD and D3(BJ), 4 runs (129 to 144 atoms): 993 to 3,256 s each on 16 vCPUs (AMD EPYC, Intel Xeon).", "search for low forms with the learned potential PET-MAD and D3(BJ) (128 atoms): 2,122 s on 32 vCPUs (AMD EPYC).", "rev-vdW-DF2 single point in our DFT code, with a search for lower electronic states, 2 runs (128 to 144 atoms): 1,757 to 5,424 s each on 32 vCPUs (AMD EPYC, Intel Xeon 6975P-C).", "RPBE single point in our DFT code, with a search for lower electronic states, 2 runs (128 to 144 atoms): 2,203 to 4,082 s each on 32 vCPUs (AMD EPYC, Intel Xeon 6975P-C).", "HSE06-D3(BJ) single point in our DFT code, with a search for lower electronic states, 2 runs (128 to 144 atoms): 50 to 51 s each on one H100.", "anneals by molecular dynamics, and relaxations with a learned potential, and not DFT (144 atoms): 108 s on one shared H100.", "search for a molecule's low forms with the learned potential OrbMol-v2 (16 atoms): 80 s on 8 vCPUs (AMD EPYC).", "r²SCAN+rVV10 relaxation of a molecule in our DFT code, with the learned potential OrbMol-v2 choosing the steps, 2 runs (16 atoms): 28 to 30 s each on 16 vCPUs (AMD EPYC).", "r²SCAN+rVV10 single point of a molecule in our DFT code, with a search for lower electronic states, 2 runs (16 atoms): 45 to 47 s each on 8 vCPUs (AMD EPYC).", "rev-vdW-DF2 single point of a molecule in our DFT code, with a search for lower electronic states (16 atoms): 47 s on 8 vCPUs (AMD EPYC).", "RPBE single point of a molecule in our DFT code, with a search for lower electronic states (16 atoms): 29 s on 8 vCPUs (AMD EPYC).", "HSE06-D3(BJ) single point of a molecule in our DFT code, with a search for lower electronic states (16 atoms): 27 s on 16 vCPUs (AMD EPYC).", "ωB97M-V single point of a molecule in our DFT code, with a search for lower electronic states (16 atoms): 129 s on 16 vCPUs (AMD EPYC)."]}